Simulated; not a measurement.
{"formula": "Sb2(SO4)3", "space_group": "R-3", "property": "spin–orbit splittings at the band edges", "method": {"name": "r²SCAN with spin–orbit coupling", "program": "dft", "known_error": "In our tests on 11 semiconductors with no atom heavier than tellurium, r²SCAN's split-off energies were typically 5% under the measured ones (in Carrier and Wei, arXiv:cond-mat/0403409), while its gaps are usually too narrow, and its spin splittings have had only one test against measurement (Sakano et al., arXiv:1205.3005)."}, "notes": ["The bands, and so the gap, were made self-consistent with spin–orbit coupling, with no atom moved.", "The crystal has an inversion, which with time reversal keeps every level twofold, so no band's spins are split.", "Coordinates of k are in the reciprocal axes of the conventional cell.", "The remaining notes are on the crystal's structure and ground state.", "The gap in r²SCAN is typically 20 to 30% too narrow, by our tests.", "With spin–orbit coupling a gap in r²SCAN is usually too narrow, so it needn't be nearer the real one than the gap without."], "structure": {"cell": {"a": 9.461, "c": 20.737}, "sites": [["Sb", "6c", 0, 0, 0.1294], ["Sb", "6c", 0, 0, 0.3618], ["S", "18f", 0.0092, 0.2602, 0.2504], ["O", "18f", 0.0109, 0.7612, 0.0858], ["O", "18f", -0.008, 0.1757, 0.187], ["O", "18f", 0.0355, 0.5217, 0.0687], ["O", "18f", 0.0713, 0.8744, 0.6996]], "relaxed_in": "r²SCAN", "starting_structure": "a calculated one from the Alexandria database"}, "values": {"r²SCAN_gap_without_the_coupling_eV": 4.92, "r²SCAN_gap_with_the_coupling_eV": 4.78, "valence_top_at": "zone-boundary point k = (0, 0, 1.5)", "conduction_bottom_at": "zone-boundary point k = (0, 0.5, 1)", "valence_spin_splitting_meV": 0, "valence_spin_splitting_coefficient_α_eV_Å": 0, "conduction_spin_splitting_meV": 0, "conduction_spin_splitting_coefficient_α_eV_Å": 0}, "ground_state": {"method": "r²SCAN", "program": "dft", "energy_above_hull_meV_per_atom": 21, "magnetic_order": "none"}, "notes_on_the_results": {"notes": ["Without the coupling, neither edge is a threefold level that lies clear of the other bands, so no split-off energy is given.", "The remaining notes are on the crystal's structure and ground state.", "The crystal lies 21 meV per atom above another structure of this formula, one from OQMD in space group P2_1/c."]}, "run_times": {"this_property": ["r²SCAN+SOC single point with band energies (34 atoms, 3×3×3 k-mesh, with a search for the band edges over many further k-points): 27 s on 16 vCPUs (Intel Xeon)."]}}